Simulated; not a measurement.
{"formula": "SrNiGe3", "space_group": "I4mm", "property": "relaxed structure and formation energy", "method": {"name": "r²SCAN", "program": "dft", "known_error": "On alloys and other crystals with few anions or none in our tests, it missed measured formation enthalpies by 0.05 eV per atom and volumes by 1.5% on average."}, "notes": ["A learned potential took the relaxation's first steps, and DFT finished it. No distortion of lower symmetry was looked for, except any that an order of spins or orbitals brings, so the crystal may be unstable against one.", "The hull is built from a list of measured and predicted phases of these elements, in the same method. Most of those were relaxed by a learned potential and then loosely by DFT, which in a few left the potential's cell as it was.", "In our tests the cohesive energies of 22 transition metals missed by 0.4 eV per atom on average, and a compound carries its elements' errors in proportion.", "The states at the Fermi level are averaged over about 0.1 eV.", "A label such as Ge1 counts that element's sites, in the structure's order.", "Our list of phases has no other structure of this formula, so none was compared."], "structure": {"cell": {"a": 4.364, "c": 9.974}, "sites": [["Sr", "2a", 0, 0, 0], ["Ni", "2a", 0, 0, 0.3484], ["Ge", "2a", 0, 0, 0.586], ["Ge", "4b", 0, 0.5, 0.249]], "relaxed_in": "r²SCAN", "before_relaxation": {"source": "a calculated one from the Open Quantum Materials Database", "space_group": "I4mm", "cell": {"a": 4.399, "c": 9.993}, "sites": [["Sr", "2a", 0, 0, 0], ["Ni", "2a", 0, 0, 0.3506], ["Ge", "2a", 0, 0, 0.5867], ["Ge", "4b", 0, 0.5, 0.2499]]}}, "values": {"formation_energy_eV_per_atom": -0.463, "energy_above_hull_meV_per_atom": 0, "cohesive_energy_eV_per_atom": 4.08, "band_gap_eV": 0.0, "states_at_fermi_level_per_eV_per_atom": 0.34, "unenhanced_sommerfeld_coefficient_mJ_per_K2_per_mol_of_atoms": 0.8, "density_g_per_cm3": 6.37, "volume_Å3_per_atom": 18.99, "magnetic_order": "none", "dimensions_of_bonding": 3, "is_polar": true, "nearest_neighbours_Å": {"Ni–Ge": 2.37, "Sr–Ge": 3.2}, "neighbours": {"Sr": "12 Ge (4 at 3.20, 4 at 3.31 and 4 at 3.32 Å) and 5 Ni (4 at 3.44 and 1 at 3.47 Å)", "Ni": "5 Ge (1 at 2.37 and 4 at 2.40 Å) and 5 Sr (4 at 3.44 and 1 at 3.47 Å)", "Ge1": "1 Ni at 2.37 Å, 4 Ge at 2.72 Å and 4 Sr at 3.20 Å", "Ge2": "2 Ni at 2.40 Å (131° apart), 2 Ge at 2.72 Å and 4 Sr (2 at 3.31 and 2 at 3.32 Å) [4 more Ge at 3.09 Å]"}, "lowest_mixture_of_other_formulas": [{"formula": "SrGe2", "space_group": "P-3m1", "share_of_atoms": 0.6, "formation_energy_eV_per_atom": -0.572, "structure_is_from": "the Materials Project"}, {"formula": "NiGe", "space_group": "Pnma", "share_of_atoms": 0.4, "formation_energy_eV_per_atom": -0.263, "structure_is_from": "the Materials Project"}], "energy_above_that_mixture_meV_per_atom": -14}, "notes_on_the_results": {"notes": ["The formation energy is relative to fcc Sr (ferromagnetic in r²SCAN, unlike the real metal; the moments lower it by about 8 meV per atom), ferromagnetic fcc Ni and diamond Ge.", "The relaxed crystal is itself among the listed phases, one built by analogy with a form of SrPdGe₃.", "No lower state came from starting with parallel or opposed spins."]}, "run_times": {"relaxation_and_ground_state": ["r²SCAN single point, 11 runs: from 4 s (5 atoms, 392 k-points, light settings) to 80 s (10 atoms, 216 k-points, spin-polarised, light settings) on 4 vCPUs, summing to 4.6 min.", "r²SCAN single point (10 atoms, 256 k-points, spin-polarised, light settings): 33 s on 16 vCPUs (Intel Xeon).", "r²SCAN relaxation (5 atoms, 400 k-points, 6 steps): 36 s on 4 vCPUs (AMD EPYC).", "r²SCAN single point with band energies (5 atoms, 512 k-points, bands at 199 k-points): 20 s on 4 vCPUs (AMD EPYC).", "Together these used 31 vCPU-minutes."]}}